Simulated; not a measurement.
{"series": "Capture at the (-2/-3) level of F_i in 4H-SiC, alone and with a neighbouring defect", "what_changes": "the neighbour", "about": "These values are gathered from the members' own records, and the series may have further members that aren't given here. A pair of members is compared in the methods that have both. The methods disagree on it if two put it in opposite orders, each by more than any stated margin, and it's otherwise too close to tell if one is within that margin. Signs are counted likewise. A percentage is null where the mean size is within the margin. Agreement between methods doesn't show that they're right.", "quantities": [{"quantity": "the level above the valence band, in eV", "methods_and_checks": ["DFT, in supercells of 120 to 224 sites, with the screened hybrid HSE06, r²SCAN with 1/ε∞ of exact exchange (DD-r²SCAN), the middle-range hybrid HISS and plain r²SCAN. Each has its own band edges and its own curves, along the line between the two charges' minima. A small v is a vacancy. HSE06's levels passed their lab check, missing 55 measured ones, mostly in Si, Ge and GaN, by 0.13 eV on average (10% of the gap), while HISS's and r²SCAN's failed it. HSE06's differences within a host missed by 0.14 eV, nearly their own mean size, its only three in oxides were about 0.4 eV too shallow, and no gate oxide or silicon nitride was checked."], "members": [{"member": "v_Si–F_i", "note": "It lies on the quasi-cubic site of Si.", "HSE06": 2.91, "DD-r²SCAN": 3.12, "HISS": 3.31, "r²SCAN": 2.59}, {"member": "Mg_Si–F_i", "note": "It lies on the hexagonal site of Si. -2 is never the stable charge. Its own record has further notes.", "HSE06": 2.11, "DD-r²SCAN": 2.3, "HISS": 2.48, "r²SCAN": 1.78}], "agreement": {"margin": 0.03, "all methods": {"on_each_member's_sign": {"agree": 2, "disagree": 0}, "on_each_pair's_order": {"agree": 1, "disagree": 0}}, "DD-r²SCAN against HSE06": {"on_each_member's_sign": {"agree": 2, "disagree": 0}, "on_each_pair's_order": {"agree": 1, "disagree": 0}, "mean_difference": 0.2, "mean_absolute_difference_as_percent_of_the_mean_size": 8.0, "mean_absolute_difference_in_changes_between_members_as_percent_of_their_mean_size": 2.5}, "HISS against HSE06": {"on_each_member's_sign": {"agree": 2, "disagree": 0}, "on_each_pair's_order": {"agree": 1, "disagree": 0}, "mean_difference": 0.385, "mean_absolute_difference_as_percent_of_the_mean_size": 15.3, "mean_absolute_difference_in_changes_between_members_as_percent_of_their_mean_size": 3.7}, "r²SCAN against HSE06": {"on_each_member's_sign": {"agree": 2, "disagree": 0}, "on_each_pair's_order": {"agree": 1, "disagree": 0}, "mean_difference": -0.325, "mean_absolute_difference_as_percent_of_the_mean_size": 12.9, "mean_absolute_difference_in_changes_between_members_as_percent_of_their_mean_size": 1.2}}}, {"quantity": "the mean of the two charges' relaxation energies, in eV", "methods_and_checks": ["DFT, in supercells of 120 to 224 sites, with the screened hybrid HSE06, r²SCAN with 1/ε∞ of exact exchange (DD-r²SCAN), the middle-range hybrid HISS and plain r²SCAN. Each has its own band edges and its own curves, along the line between the two charges' minima. A small v is a vacancy. These missed their lab check: 20 in HSE06, mostly in GaN, were too large by 0.17 eV on average (53% of their mean), as an offset and not a factor, though changes within a host were good to 28%."], "members": [{"member": "v_Si–F_i", "note": "It lies on the quasi-cubic site of Si.", "HSE06": 0.42, "DD-r²SCAN": 0.45, "HISS": 0.52, "r²SCAN": 0.34}, {"member": "Mg_Si–F_i", "note": "It lies on the hexagonal site of Si. -2 is never the stable charge. Its own record has further notes.", "HSE06": 0.66, "DD-r²SCAN": 0.69, "HISS": 0.77, "r²SCAN": 0.55}], "agreement": {"margin": 0.03, "all methods": {"on_each_member's_sign": {"agree": 2, "disagree": 0}, "on_each_pair's_order": {"agree": 1, "disagree": 0}}, "DD-r²SCAN against HSE06": {"on_each_member's_sign": {"agree": 2, "disagree": 0}, "on_each_pair's_order": {"agree": 1, "disagree": 0}, "mean_difference": 0.03, "mean_absolute_difference_as_percent_of_the_mean_size": 5.6, "mean_absolute_difference_in_changes_between_members_as_percent_of_their_mean_size": 0.0}, "HISS against HSE06": {"on_each_member's_sign": {"agree": 2, "disagree": 0}, "on_each_pair's_order": {"agree": 1, "disagree": 0}, "mean_difference": 0.105, "mean_absolute_difference_as_percent_of_the_mean_size": 19.4, "mean_absolute_difference_in_changes_between_members_as_percent_of_their_mean_size": 4.2}, "r²SCAN against HSE06": {"on_each_member's_sign": {"agree": 2, "disagree": 0}, "on_each_pair's_order": {"agree": 1, "disagree": 0}, "mean_difference": -0.095, "mean_absolute_difference_as_percent_of_the_mean_size": 17.6, "mean_absolute_difference_in_changes_between_members_as_percent_of_their_mean_size": 12.5}}}, {"quantity": "the classical barrier to capturing an electron, in eV, where the level is in the gap and the curves give one under 2.5", "methods_and_checks": ["DFT, in supercells of 120 to 224 sites, with the screened hybrid HSE06, r²SCAN with 1/ε∞ of exact exchange (DD-r²SCAN), the middle-range hybrid HISS and plain r²SCAN. Each has its own band edges and its own curves, along the line between the two charges' minima. A small v is a vacancy. These missed their lab check: half of 16 in HSE06 were 0.12 to 2.3 eV where the measured activation energy is under 0.09, so a high one doesn't show that the real capture is slow."], "members": [{"member": "v_Si–F_i", "note": "It lies on the quasi-cubic site of Si.", "HSE06": 0.03, "DD-r²SCAN": 0.0, "HISS": 0.01, "r²SCAN": 0.08}, {"member": "Mg_Si–F_i", "note": "It lies on the hexagonal site of Si. -2 is never the stable charge. Its own record has further notes.", "HSE06": 0.03, "DD-r²SCAN": 0.06, "HISS": 0.04, "r²SCAN": 0.01}], "agreement": {"margin": 0.03, "all methods": {"on_each_member's_sign": {"agree": 0, "disagree": 0, "too_close_to_tell": 2}, "on_each_pair's_order": {"agree": 0, "disagree": 1}}, "DD-r²SCAN against HSE06": {"on_each_member's_sign": {"agree": 0, "disagree": 0, "too_close_to_tell": 2}, "on_each_pair's_order": {"agree": 0, "disagree": 0, "too_close_to_tell": 1}, "mean_difference": 0.0, "mean_absolute_difference_as_percent_of_the_mean_size": null, "mean_absolute_difference_in_changes_between_members_as_percent_of_their_mean_size": null}, "HISS against HSE06": {"on_each_member's_sign": {"agree": 0, "disagree": 0, "too_close_to_tell": 2}, "on_each_pair's_order": {"agree": 0, "disagree": 0, "too_close_to_tell": 1}, "mean_difference": -0.005, "mean_absolute_difference_as_percent_of_the_mean_size": null, "mean_absolute_difference_in_changes_between_members_as_percent_of_their_mean_size": null}, "r²SCAN against HSE06": {"on_each_member's_sign": {"agree": 0, "disagree": 0, "too_close_to_tell": 2}, "on_each_pair's_order": {"agree": 0, "disagree": 0, "too_close_to_tell": 1}, "mean_difference": 0.015, "mean_absolute_difference_as_percent_of_the_mean_size": null, "mean_absolute_difference_in_changes_between_members_as_percent_of_their_mean_size": null}}}]}